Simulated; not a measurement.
{"series": "Ions by the loss of H from MH(iPr)2, in the gas", "what_changes": "the central atom, M", "about": "These values are gathered from the members' own records, and the series may have further members that aren't given here. A pair of members is compared in the methods that have both. The methods disagree on it if two put it in opposite orders, each by more than any stated margin, and it's otherwise too close to tell if one is within that margin. Signs are counted likewise. A percentage is null where the mean size is within the margin. Agreement between methods doesn't show that they're right.", "quantities": [{"quantity": "the threshold at 0 K of dissociative attachment, with the electron on what is lost, in eV", "methods_and_checks": ["A threshold is the least energy that an electron has to bring for the parts at rest, with no barrier or resonance calculated, and a negative one means that the step gives out energy. Single points in PySCF, in a triple-zeta basis with diffuse functions (quadruple zeta for CCSD(T)), on ωB97X-D3(BJ) structures, with a shared spin–orbit shift and, unless the value is vertical, zero-point energy. A member may never have been made. Each ion has the lowest form that any start reached. Other isomers weren't searched for, and may lie lower. Thresholds of attachment aren't checked against measurements."], "members": [{"member": "e⁻ + ScH(iPr)2 → Sc(iPr)2 + H⁻", "note": "ScH(iPr)2 has 4 further Sc–H contacts at a bonding distance (2.27, 2.30 Å). Sc(iPr)2 has 1 further Sc–C contact at a bonding distance (2.52 Å) and 1 further Sc–H contact at a bonding distance (2.24 Å).", "ωB97M-V": 2.57, "PBE0-D3(BJ)": 2.56, "r²SCAN-D4": 2.52, "B2GP-PLYP-D3(BJ)": 2.72, "CCSD(T)": 2.59}, {"member": "e⁻ + LaH(iPr)2 → La(iPr)2 + H⁻", "note": "LaH(iPr)2 has 2 further La–C contacts at a bonding distance (2.90 Å) and 4 further La–H contacts at a bonding distance (2.50, 2.70 Å). La(iPr)2 has 2 further La–C contacts at a bonding distance (2.90 Å) and 4 further La–H contacts at a bonding distance (2.56, 2.66 Å).", "ωB97M-V": 2.33, "PBE0-D3(BJ)": 2.28, "r²SCAN-D4": 2.19, "B2GP-PLYP-D3(BJ)": 2.37, "CCSD(T)": 2.21}, {"member": "e⁻ + BH(iPr)2 → B(iPr)2 + H⁻", "ωB97M-V": 3.71, "PBE0-D3(BJ)": 3.65, "r²SCAN-D4": 3.53, "B2GP-PLYP-D3(BJ)": 3.84, "CCSD(T)": 3.7}, {"member": "e⁻ + SbH(iPr)2 → Sb(iPr)2 + H⁻", "ωB97M-V": 2.06, "PBE0-D3(BJ)": 2.16, "r²SCAN-D4": 2.08, "B2GP-PLYP-D3(BJ)": 2.24, "CCSD(T)": 2.1}], "agreement": {"margin": 0.05, "all methods": {"on_each_member's_sign": {"agree": 4, "disagree": 0}, "on_each_pair's_order": {"agree": 6, "disagree": 0}}, "PBE0-D3(BJ) against ωB97M-V": {"on_each_member's_sign": {"agree": 4, "disagree": 0}, "on_each_pair's_order": {"agree": 6, "disagree": 0}, "mean_difference": -0.005, "mean_absolute_difference_as_percent_of_the_mean_size": 2.1, "mean_absolute_difference_in_changes_between_members_as_percent_of_their_mean_size": 10.0}, "r²SCAN-D4 against ωB97M-V": {"on_each_member's_sign": {"agree": 4, "disagree": 0}, "on_each_pair's_order": {"agree": 6, "disagree": 0}, "mean_difference": -0.0875, "mean_absolute_difference_as_percent_of_the_mean_size": 3.7, "mean_absolute_difference_in_changes_between_members_as_percent_of_their_mean_size": 13.3}, "B2GP-PLYP-D3(BJ) against ωB97M-V": {"on_each_member's_sign": {"agree": 4, "disagree": 0}, "on_each_pair's_order": {"agree": 6, "disagree": 0}, "mean_difference": 0.125, "mean_absolute_difference_as_percent_of_the_mean_size": 4.7, "mean_absolute_difference_in_changes_between_members_as_percent_of_their_mean_size": 8.5}, "CCSD(T) against ωB97M-V": {"on_each_member's_sign": {"agree": 4, "disagree": 0}, "on_each_pair's_order": {"agree": 6, "disagree": 0}, "mean_difference": -0.0175, "mean_absolute_difference_as_percent_of_the_mean_size": 1.8, "mean_absolute_difference_in_changes_between_members_as_percent_of_their_mean_size": 9.8}}}, {"quantity": "the threshold at 0 K of dissociative ionisation, in eV", "methods_and_checks": ["A threshold is the least energy that an electron has to bring for the parts at rest, with no barrier or resonance calculated, and a negative one means that the step gives out energy. Single points in PySCF, in a triple-zeta basis with diffuse functions (quadruple zeta for CCSD(T)), on ωB97X-D3(BJ) structures, with a shared spin–orbit shift and, unless the value is vertical, zero-point energy. A member may never have been made. Each ion has the lowest form that any start reached. Other isomers weren't searched for, and may lie lower. The check that follows covers only the members that are marked as within it. On 16 measured thresholds of dissociative ionisation (of halomethanes, three hydrides and three carbonyls), ωB97M-V is off by a mean of 0.25 eV (2.1%), which passes the limit of 3% that was set beforehand, as do its trends."], "members": [{"member": "e⁻ + ScH(iPr)2 → Sc(iPr)2⁺ (rearranged) + H + 2 e⁻", "note": "ScH(iPr)2 has 4 further Sc–H contacts at a bonding distance (2.27, 2.30 Å). Sc(iPr)2⁺ has 1 new Sc–C contact at a bonding distance (2.52 Å) and 1 new Sc–H contact at a bonding distance (2.16 Å). So this value isn't comparable with an intact ion's.", "ωB97M-V": 8.06, "PBE0-D3(BJ)": 7.87, "r²SCAN-D4": 7.89, "B2GP-PLYP-D3(BJ)": 7.97, "CCSD(T)": 8.15}, {"member": "e⁻ + LaH(iPr)2 → La(iPr)2⁺ + H + 2 e⁻", "note": "LaH(iPr)2 has 2 further La–C contacts at a bonding distance (2.90 Å) and 4 further La–H contacts at a bonding distance (2.50, 2.70 Å).", "ωB97M-V": 7.37, "PBE0-D3(BJ)": 7.2, "r²SCAN-D4": 7.24, "B2GP-PLYP-D3(BJ)": 7.23, "CCSD(T)": 7.33}, {"member": "e⁻ + BH(iPr)2 → B(iPr)2⁺ + H + 2 e⁻", "ωB97M-V": 10.03, "PBE0-D3(BJ)": 9.95, "r²SCAN-D4": 9.99, "B2GP-PLYP-D3(BJ)": 10.0, "CCSD(T)": 10.18}, {"member": "e⁻ + SbH(iPr)2 → Sb(iPr)2⁺ + H + 2 e⁻", "ωB97M-V": 9.89, "PBE0-D3(BJ)": 9.77, "r²SCAN-D4": 9.85, "B2GP-PLYP-D3(BJ)": 9.82, "CCSD(T)": 9.96}], "agreement": {"margin": 0.05, "all methods": {"on_each_member's_sign": {"agree": 4, "disagree": 0}, "on_each_pair's_order": {"agree": 6, "disagree": 0}}, "PBE0-D3(BJ) against ωB97M-V": {"on_each_member's_sign": {"agree": 4, "disagree": 0}, "on_each_pair's_order": {"agree": 6, "disagree": 0}, "mean_difference": -0.14, "mean_absolute_difference_as_percent_of_the_mean_size": 1.6, "mean_absolute_difference_in_changes_between_members_as_percent_of_their_mean_size": 3.9}, "r²SCAN-D4 against ωB97M-V": {"on_each_member's_sign": {"agree": 4, "disagree": 0}, "on_each_pair's_order": {"agree": 6, "disagree": 0}, "mean_difference": -0.095, "mean_absolute_difference_as_percent_of_the_mean_size": 1.1, "mean_absolute_difference_in_changes_between_members_as_percent_of_their_mean_size": 4.9}, "B2GP-PLYP-D3(BJ) against ωB97M-V": {"on_each_member's_sign": {"agree": 4, "disagree": 0}, "on_each_pair's_order": {"agree": 6, "disagree": 0}, "mean_difference": -0.0825, "mean_absolute_difference_as_percent_of_the_mean_size": 0.9, "mean_absolute_difference_in_changes_between_members_as_percent_of_their_mean_size": 3.6}, "CCSD(T) against ωB97M-V": {"on_each_member's_sign": {"agree": 4, "disagree": 0}, "on_each_pair's_order": {"agree": 6, "disagree": 0}, "mean_difference": 0.0675, "mean_absolute_difference_as_percent_of_the_mean_size": 1.0, "mean_absolute_difference_in_changes_between_members_as_percent_of_their_mean_size": 6.0}}}, {"quantity": "the threshold at 0 K of dissociative attachment, with the electron on what remains, in eV", "methods_and_checks": ["A threshold is the least energy that an electron has to bring for the parts at rest, with no barrier or resonance calculated, and a negative one means that the step gives out energy. Single points in PySCF, in a triple-zeta basis with diffuse functions (quadruple zeta for CCSD(T)), on ωB97X-D3(BJ) structures, with a shared spin–orbit shift and, unless the value is vertical, zero-point energy. A member may never have been made. Each ion has the lowest form that any start reached. Other isomers weren't searched for, and may lie lower. Thresholds of attachment aren't checked against measurements."], "members": [{"member": "e⁻ + ScH(iPr)2 → Sc(iPr)2⁻ (rearranged) + H", "note": "ScH(iPr)2 has 4 further Sc–H contacts at a bonding distance (2.27, 2.30 Å). Sc(iPr)2⁻ has 1 stretched or broken Sc–H bond (3.36 Å). So this value isn't comparable with an intact ion's. In the reference determinant of CCSD(T), Sc(iPr)2⁻ is a mixture of spins (⟨S²⟩ is 0.43, against 0.00 for a pure singlet), which makes CCSD(T) less sure.", "ωB97M-V": 2.57, "PBE0-D3(BJ)": 2.52, "r²SCAN-D4": 2.55, "B2GP-PLYP-D3(BJ)": 2.48, "CCSD(T)": 2.39}, {"member": "e⁻ + LaH(iPr)2 → La(iPr)2⁻ + H", "note": "LaH(iPr)2 has 2 further La–C contacts at a bonding distance (2.90 Å) and 4 further La–H contacts at a bonding distance (2.50, 2.70 Å). In the reference determinant of CCSD(T), La(iPr)2⁻ is a mixture of spins (⟨S²⟩ is 0.48, against 0.00 for a pure singlet), which makes CCSD(T) less sure.", "ωB97M-V": 2.59, "PBE0-D3(BJ)": 2.43, "r²SCAN-D4": 2.38, "B2GP-PLYP-D3(BJ)": 2.36, "CCSD(T)": 2.29}, {"member": "e⁻ + BH(iPr)2 → B(iPr)2⁻ + H", "ωB97M-V": 4.19, "PBE0-D3(BJ)": 4.14, "r²SCAN-D4": 4.12, "B2GP-PLYP-D3(BJ)": 4.19, "CCSD(T)": 4.07}, {"member": "e⁻ + SbH(iPr)2 → Sb(iPr)2⁻ + H", "ωB97M-V": 1.75, "PBE0-D3(BJ)": 1.73, "r²SCAN-D4": 1.73, "B2GP-PLYP-D3(BJ)": 1.71, "CCSD(T)": 1.68}], "agreement": {"margin": 0.05, "all methods": {"on_each_member's_sign": {"agree": 4, "disagree": 0}, "on_each_pair's_order": {"agree": 5, "disagree": 0, "too_close_to_tell": 1}}, "PBE0-D3(BJ) against ωB97M-V": {"on_each_member's_sign": {"agree": 4, "disagree": 0}, "on_each_pair's_order": {"agree": 5, "disagree": 0, "too_close_to_tell": 1}, "mean_difference": -0.07, "mean_absolute_difference_as_percent_of_the_mean_size": 2.5, "mean_absolute_difference_in_changes_between_members_as_percent_of_their_mean_size": 5.7}, "r²SCAN-D4 against ωB97M-V": {"on_each_member's_sign": {"agree": 4, "disagree": 0}, "on_each_pair's_order": {"agree": 5, "disagree": 0, "too_close_to_tell": 1}, "mean_difference": -0.08, "mean_absolute_difference_as_percent_of_the_mean_size": 2.9, "mean_absolute_difference_in_changes_between_members_as_percent_of_their_mean_size": 8.4}, "B2GP-PLYP-D3(BJ) against ωB97M-V": {"on_each_member's_sign": {"agree": 4, "disagree": 0}, "on_each_pair's_order": {"agree": 5, "disagree": 0, "too_close_to_tell": 1}, "mean_difference": -0.09, "mean_absolute_difference_as_percent_of_the_mean_size": 3.2, "mean_absolute_difference_in_changes_between_members_as_percent_of_their_mean_size": 10.1}, "CCSD(T) against ωB97M-V": {"on_each_member's_sign": {"agree": 4, "disagree": 0}, "on_each_pair's_order": {"agree": 5, "disagree": 0, "too_close_to_tell": 1}, "mean_difference": -0.167, "mean_absolute_difference_as_percent_of_the_mean_size": 6.0, "mean_absolute_difference_in_changes_between_members_as_percent_of_their_mean_size": 10.2}}}]}